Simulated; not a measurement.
{"formula": "CdReO4I", "space_group": "C2/m", "property": "Bader charges", "method": {"name": "r²SCAN, with Bader's analysis of the density", "program": "our DFT code", "known_error": "In our tests on over 100 crystals, our DFT code's and VASP's mean charges of an element differed by 0.01 e in the median, and by about 0.3 e at most, in perchlorates, where our DFT code's match a calculation with all the electrons."}, "notes": ["A Bader charge is not an oxidation state: in a salt it's usually smaller, and in an alloy it also counts how the atoms share the space.", "Our own script averages the atoms' charges, and gives any maximum of the density on a bond between two like atoms of a non-metal or metalloid to those atoms.", "The values leave out spin–orbit coupling.", "The remaining notes are on the crystal's structure and ground state.", "The gap of an oxide of Zn, Cd, In or tetravalent Sn in r²SCAN is often half the real one."], "structure": {"cell": {"a": 9.946, "b": 7.399, "c": 10.167, "beta": 119.45}, "sites": [["Cd", "4i", 0.1718, 0, 0.2057], ["Re", "4i", 0.3703, 0, 0.655], ["O", "4i", 0.243, 0, 0.4627], ["O", "4i", 0.4419, 0, 0.3135], ["O", "8j", 0.1628, 0.3109, 0.2659], ["I", "4i", 0.1549, 0, 0.9191]], "relaxed_in": "r²SCAN", "starting_structure": "a calculated one from the Alexandria database"}, "values": {"mean_charges_e": {"Cd": 1.25, "Re": 2.96, "O": -0.95, "I": -0.42}, "mean_basin_volumes_Å3": {"Cd": 16.8, "Re": 12.4, "O": 18.0, "I": 47.5}}, "ground_state": {"method": "r²SCAN", "program": "our DFT code", "energy_above_hull_meV_per_atom": 14, "magnetic_order": "none"}, "notes_on_the_results": {"notes": ["The basins leave out 9% of the cell, where the density is under 0.001 electrons per bohr³."]}, "run_times": {"this_property": ["Our DFT code, r²SCAN single point with Bader charges (14 atoms, 147 k-points): 14 s on 16 vCPUs (Intel Xeon)."]}}